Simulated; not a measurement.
{"formula": "ScGa(BO3)2", "space_group": "R-3", "property": "large polarons", "method": {"name": "r²SCAN, by Fröhlich's model and Feynman's solution of it, from the band masses, the Born charges and the vibrations at Γ", "program": "dft", "known_error": "In our tests on six simple semiconductors and halides, the electrons' coupling lay within 20% of the value that follows from measurements in five (listed by Devreese, arXiv:cond-mat/0004497) and was half of it in CuCl (whose measured phonon we took from memory), and holes, edges of d or f bands and compounds of Pb, Bi or Po weren't tested."}, "notes": ["Masses are in electron masses, at the polar phonons' energy from each band edge, and α is the Fröhlich coupling. The model leaves out short-range forces, which can trap a carrier whatever its α.", "Here k is in the reciprocal vectors of the cell that is given.", "The remaining notes are on the crystal's structure and ground state.", "The gap in r²SCAN is typically 20 to 30% too narrow, by our tests."], "structure": {"cell": {"a": 4.659, "c": 14.808}, "sites": [["Sc", "3a", 0, 0, 0], ["Ga", "3b", 0, 0, 0.5], ["B", "6c", 0, 0, 0.2442], ["O", "18f", 0.0129, 0.3018, 0.2461]], "relaxed_in": "r²SCAN", "starting_structure": "a calculated one, made by putting other elements into a structure from the Materials Project or the Crystallography Open Database and relaxing it with the learned potential PET-OMat"}, "values": {"electron_frohlich_coupling": 4.28, "electron_polaron_binding_meV": 361, "electron_polaron_mass_m_e": null, "hole_frohlich_coupling": 4.43, "hole_polaron_binding_meV": 377, "hole_polaron_mass_m_e": null, "mean_longitudinal_polar_phonon_meV": 80}, "ground_state": {"method": "r²SCAN", "program": "dft", "energy_above_hull_meV_per_atom": 0, "magnetic_order": "none"}, "notes_on_the_results": {"notes": ["ε∞ is 3.57 and ε₀ is 11.7, and 1/ε∞ − 1/ε₀, as a mean over directions, is 0.195. The longitudinal polar modes that screen most lie between 38 and 172 meV. One mean stands for them only roughly.", "Electrons, at the zone-boundary point k = (0, 0.5, 1): the conductivity mass is 3.5, and α uses ⟨√m⟩² = 2.6. Summed over the polar modes, α is 4.28, and with a mean phonon of 79 meV the length √(ħ/2mω) is 4.3 Å. The polaron is bound by 361 meV, and its mass is 12. With the band's anisotropy, the coupling adds to the polaron's mass, to first order, as α = 4.98 would in a round band. By direction and band, the masses run from about 1.3 to 8.0 or more, so one mass stands for them only roughly. So heavy a carrier, with so short a length, may really be a small polaron, which this model doesn't describe. Many carriers would lie further from the edge than the band was followed, so the conductivity mass and the polaron's mass are rough. The band is no ellipsoid, and by a rough estimate its warping could change the polaron's mass by over a fifth. So the polaron's mass counts as no value. Another valley at a point near k = (0.6, −0.28, 0.48), 0.07 eV further from the gap, is left out. By another interpolation of the bands, summed over the whole zone with any other valleys, the conductivity mass is about 4.6 instead.", "Holes, at the zone-boundary point k = (0.5, 0, 0.5): the conductivity mass is 2.6, and α uses ⟨√m⟩² = 2.8. Summed over the polar modes, α is 4.43, and with a mean phonon of 80 meV the length √(ħ/2mω) is 4.1 Å. The polaron is bound by 377 meV, and its mass is 10. With the band's anisotropy, the coupling adds to the polaron's mass, to first order, as α = 5.57 would in a round band. By direction and band, the masses run from about 1.1 to 7.8 or more, so one mass stands for them only roughly. The polaron's mass counts as no value, since at so strong a coupling it rises steeply with any error in α, and the carrier may trap itself. Another valley at Γ, 0.07 eV further from the gap, is left out.", "Each band within 0.12 eV of an edge is calculated out to 0.4 Å⁻¹ from it, and interpolated smoothly between the calculated directions. The conductivity mass is from the carriers' mean squared speed in those bands, by Boltzmann's weights. Their kT is set to two fifths of the phonons' energy, so that a parabolic band's current would be carried at that energy.", "For the coupling and the range of masses, a band is taken as a parabola in each direction, which understates α and the polaron's mass where it flattens further out. Where it doesn't reach the phonons' energy, the parabola is fitted where it comes nearest to that, and is rough. In the coupling, a split-off band counts by its Boltzmann factor at 300 K, or is left out if it's over 0.04 eV away and flat in some direction. A polaron's mass is the conductivity mass times the factor that Feynman's whole solution gives for the ellipsoid that best fits its band."]}, "run_times": {"this_property": ["r²SCAN DFPT Γ-point phonons, permittivity and Born charges with their ground state (10 atoms, 100 k-points, further k-points of its own for the field's response): 14 s on 16 vCPUs (AMD EPYC).", "r²SCAN single point with band energies, 8 runs (10 atoms, 100 k-points): from 5 s (bands at 19 k-points) to 14 s (bands at 189 k-points) on 4 vCPUs (AMD EPYC), summing to 61 s.", "r²SCAN single point with band energies (10 atoms, 100 k-points, bands at 190 k-points): 12 s on 4 vCPUs (Intel Xeon).", "Together these used 8.6 vCPU-minutes."]}}